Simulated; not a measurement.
{"formula": "Al2Si4O11", "space_group": "P-1", "property": "one free layer's structure and bands, and the energy to peel it off the crystal", "method": {"name": "r²SCAN+rVV10, with HSE06 for the gap that is marked so", "program": "dft", "known_error": "In our tests its exfoliation energies lay within the wide scatter of measurements for three crystals and 35% under the one measurement for a fourth, the gaps of 11 monolayers were on average a fifth narrower than tunnelling spectra give on a substrate (which itself narrows them), and the ionisation energies of three dichalcogenides were within 0.15 eV of the usual values on a substrate, so that with the narrow gaps their affinities came out 0.4 to 0.6 eV too large, while wide-gap BN's ionisation energy was 1.5 eV too small. Those tests were all without HSE06."}, "notes": ["The layer's values leave out spin–orbit coupling.", "The shortest contact between the crystal's layers is O–O.", "The layer was relaxed with about 14 Å of vacuum between its images, keeping its symmetry, and wasn't tested for distortions or unstable vibrations. Its cell is converged to about 0.3% by its stress, with any steps made between relaxations in fixed cells.", "The space group and the ground state are the bulk crystal's, as are the sizes of the errors in the later notes, though their warnings about the method hold for the layer too.", "The remaining notes are on the crystal's structure and ground state.", "The gap in r²SCAN+rVV10 is typically 20 to 30% too narrow, by our tests."], "caution": "Some of these results are doubtful; see the notes after them.", "values": {"exfoliation_energy_meV_per_Å2": 14.9, "exfoliation_energy_meV_per_atom": 21, "layer_band_gap_eV": 5.07, "layer_gap_is_direct": true, "layer_valence_top_at": "Γ", "layer_conduction_bottom_at": "Γ", "layer_band_gap_hse06_eV": 6.26, "layer_ionisation_energy_eV": 7.27, "layer_electron_affinity_eV": 2.2, "layer_magnetic_order": "none", "layer_thickness_between_outermost_nuclei_Å": 6.79, "layer_strain_when_freed_percent": {"least": -0.1, "greatest": 0.1}, "layer_spacing_in_the_crystal_Å": 9.2, "shortest_contact_between_layers_Å": 2.93}, "structure": {"free_layer": {"layer_group_in_its_standard_setting": "c2/m11", "cell": {"a": 5.185, "b": 5.185, "gamma": 118.64}, "columns": ["element", "x", "y", "height_Å"], "atoms": [["Al", 0.1876, 0.8124, 0.0], ["Al", 0.8124, 0.1876, 0.0], ["Si", 0.522, 0.876, -2.748], ["Si", 0.876, 0.522, -2.748], ["Si", 0.124, 0.478, 2.748], ["Si", 0.478, 0.124, 2.748], ["O", 0.1964, 0.7273, -3.397], ["O", 0.7273, 0.1964, -3.397], ["O", 0.6655, 0.6655, -2.995], ["O", 0.4941, 0.9288, -1.155], ["O", 0.9288, 0.4941, -1.155], ["O", 0.0, 0.0, 0.0], ["O", 0.0712, 0.5059, 1.155], ["O", 0.5059, 0.0712, 1.155], ["O", 0.3345, 0.3345, 2.995], ["O", 0.2727, 0.8036, 3.397], ["O", 0.8036, 0.2727, 3.397]], "relaxed_in": "r²SCAN+rVV10"}, "bulk_crystal": {"cell": {"a": 5.181, "b": 5.188, "c": 9.363, "alpha": 85.86, "beta": 79.26, "gamma": 61.36}, "sites": [["Al", "2i", 0.1879, 0.1873, -0.0002], ["Si", "2i", 0.2325, 0.5103, 0.7021], ["Si", "2i", 0.4128, 0.137, 0.2993], ["O", "1a", 0, 0, 0], ["O", "2i", 0.0612, 0.2811, 0.3687], ["O", "2i", 0.1163, 0.4895, 0.8749], ["O", "2i", 0.3998, 0.1813, 0.6319], ["O", "2i", 0.4612, 0.6431, 0.6755], ["O", "2i", 0.449, 0.0757, 0.1259]], "relaxed_in": "r²SCAN+rVV10", "starting_structure": "a measured one from the Crystallography Open Database"}}, "ground_state": {"method": "r²SCAN+rVV10", "program": "dft", "energy_above_hull_meV_per_atom": 55, "magnetic_order": "none"}, "notes_on_the_results": {"notes": ["Where the edges lie is less sure than the gap, since other valleys may come close.", "In HSE06, by the DFT code, at the same positions and without spin–orbit coupling, the layer's gap is 6.26 eV, direct or nearly so. The crystal's gap in HSE06 is 6.12 eV."]}, "run_times": {"this_property": ["r²SCAN+rVV10 single point, 7 runs (17 atoms): from 4 s (75 k-points) to 13 s (25 k-points, cell with vacuum) on 16 vCPUs (AMD EPYC), summing to 54 s.", "r²SCAN+rVV10 single point (17 atoms, 25 k-points, cell with vacuum): 12 s on 4 vCPUs (AMD EPYC).", "r²SCAN+rVV10 relaxation in a fixed cell, 3 runs (17 atoms, 25 k-points, cell with vacuum): from 41 s (8 steps) to 56 s (6 steps) on 16 vCPUs (AMD EPYC), summing to 2.5 min.", "r²SCAN+rVV10 single point with band energies, 2 runs (17 atoms, 25 k-points, cell with vacuum): 5 s (bands at 10 k-points) and 14 s (bands at 55 k-points) on 16 vCPUs.", "HSE06 single point with band energies, 2 runs (17 atoms): 42 s (30 k-points, bands at 1 k-point) and 1.9 min (15 k-points, bands at 3 k-points, cell with vacuum) on 16 vCPUs (AMD EPYC).", "Together these used 1.7 vCPU-hours."]}}